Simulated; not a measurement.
{"material": "amorphous As₁₇Ag₁₀S₇₃", "nominal_atomic_percent": {"Ag": 10.0, "As": 17.0, "S": 73.0}, "how_its_cells_were_made": "The learned potential PET-MAD-S 1.6 cooled 6 melts of about 100 atoms (starting temperature 1100 to 1200 K) at 12 to 13 K/ps, under 1 GPa and with its pressure corrected to DFT's, to 45% of their starting temperature, and then to 300 K in a few ps. VASP, in r²SCAN+rVV10 without spin, then relaxed each glass's atoms and volume at 0 K. The melts were cooled under a load, which was chosen to bring six trial glasses near their measured densities. So fast a quench leaves more disorder than a real glass has, and the composition may really crystallise or unmix.", "cell": "Number 1 of 6. One cell's values scatter about the glass's.", "atoms_in_the_cell": {"Ag": 10, "As": 16, "S": 71}, "structure": {"method": "A learned potential's quench, last relaxed in r²SCAN+rVV10 by our DFT code.", "cubic_cell_side_angstrom": 13.358, "positions_angstrom": {"Ag": [[5.78, 5.31, 9.02], [13.26, 7.68, 8.31], [9.26, 2.63, 2.68], [6.48, 9.38, 6.28], [2.52, 4.28, 8.94], [1.08, 9.46, 5.21], [7.13, 1.86, 12.79], [5.09, 11.93, 5.81], [10.21, 9.43, 6.87], [10.57, 13.14, 12.98]], "As": [[0.86, 7.51, 1.52], [13.05, 10.3, 0.46], [9.84, 4.74, 0.11], [7.94, 11.73, 10.98], [5.11, 0.42, 10.09], [6.08, 12.81, 1.64], [9.46, 5.75, 7.43], [7.9, 8.27, 9.01], [0.32, 1.88, 3.94], [12.42, 4.01, 8.42], [2.23, 0.91, 10.86], [4.37, 1.58, 3.44], [13.21, 10.82, 8.11], [7.02, 2.36, 5.18], [3.05, 3.89, 1.23], [3.92, 3.62, 6.21]], "S": [[7.9, 0.53, 6.53], [10.76, 10.11, 0.14], [7.74, 6.97, 10.96], [3.48, 10.07, 5.18], [10.31, 7.46, 8.52], [4.08, 4.76, 10.71], [13.15, 9.26, 2.5], [11.77, 11.62, 4.8], [4.52, 12.7, 3.35], [2.88, 8.4, 2.03], [13.15, 2.11, 9.46], [10.72, 4.58, 11.25], [13.35, 7.4, 5.85], [8.2, 12.84, 12.91], [10.07, 11.5, 8.54], [1.87, 11.97, 8.3], [7.84, 7.42, 2.4], [7.28, 6.72, 7.46], [12.74, 3.07, 0.98], [11.75, 12.63, 8.52], [7.84, 0.09, 3.02], [8.07, 5.09, 10.38], [4.29, 7.61, 12.47], [8.39, 10.64, 5.59], [4.49, 8.3, 5.17], [9.91, 7.52, 2.1], [10.91, 0.27, 4.98], [4.12, 0.74, 12.13], [6.46, 5.07, 0.45], [10.28, 8.11, 0.16], [10.32, 6.17, 5.24], [1.06, 13.04, 3.52], [11.99, 1.76, 2.4], [0.06, 5.6, 9.84], [12.78, 0.27, 12.18], [13.09, 9.61, 9.88], [3.3, 1.56, 5.43], [6.04, 3.42, 6.96], [12.39, 1.38, 5.79], [4.59, 4.72, 4.32], [2.83, 4.92, 3.29], [11.86, 1.72, 11.09], [4.44, 10.64, 0.29], [2.38, 12.01, 10.26], [11.94, 6.19, 11.22], [6.03, 10.53, 1.51], [7.4, 5.44, 2.34], [9.43, 2.59, 0.23], [8.95, 3.32, 4.99], [6.56, 2.23, 10.34], [9.97, 10.76, 10.5], [7.0, 9.8, 11.78], [3.7, 8.39, 8.39], [0.37, 12.02, 5.16], [3.03, 6.45, 11.39], [6.45, 13.0, 7.57], [3.45, 1.61, 9.04], [0.49, 8.45, 12.82], [8.92, 1.99, 7.96], [9.31, 12.01, 2.76], [11.81, 4.87, 1.3], [8.56, 10.31, 3.56], [5.37, 3.45, 0.93], [8.42, 1.4, 9.77], [3.75, 7.12, 6.81], [11.42, 7.88, 5.2], [2.75, 1.73, 1.78], [4.17, 7.08, 1.13], [5.57, 9.24, 8.62], [0.86, 4.01, 7.18], [5.17, 10.67, 11.62]]}}, "density": {"method": "The volume that VASP's r²SCAN+rVV10 gave after the learned potential's quench.", "known_error": "It was about 4% under the measured density in 32 chalcogenide glasses and films.", "g_per_cm3": 3.17}, "thermal_conductivity": {"method": "Calculated by the harmonic theory of Allen and Feldman, in r²SCAN+rVV10 without spin, by our plane-wave PAW DFT code. That relaxed the cell's atoms again at its volume, to 0.003 eV/Å, and found its force constants by perturbation theory, at 420 eV and Γ. They were interpolated to 4×4×4 wavevectors. The long-ranged forces of the Born charges are left out in this cell, where the filled and empty levels at that k-point, which may be a defect's, lie within 0.5 eV, and the levels there are smeared by 0.05 eV. A mode's diffusivity sums its couplings to the others by the heat flux, and we gave that sum's delta function a Gaussian's standard deviation of 0.58 meV, which is four spacings of the lower half of the modes. The modes have Bose–Einstein statistics, and the structure is frozen at every temperature. Anharmonicity, the long free paths of sound waves, any electrons' heat and a film's interfaces are left out.", "known_error": "It usually reads low, and it failed its check on changes. For about 35 chalcogenide glasses and films at room temperature, it gave a median of about 0.75 of the measured value, and 0.6 to 1.15 for eight in ten. Most bulk selenides read about 0.7, as did Ge₂Sb₂Te₅, the best-measured film, while one laboratory's films and two Te-rich glasses mostly read high. It followed the changes among bulk Ge–Ga–Se glasses, but among like tellurides it did worse than assuming none. Other temperatures are unchecked, and many such glasses soften or crystallise below 600 K.", "cautions": ["Some of these results are doubtful; see the notes after them."], "at_300_k_w_per_m_k": 0.17, "along_x_y_and_z_at_300_k_w_per_m_k": [0.196, 0.158, 0.156], "by_temperature_w_per_m_k": {"100 K": 0.149, "150 K": 0.161, "200 K": 0.166, "250 K": 0.168, "300 K": 0.17, "400 K": 0.171, "500 K": 0.172, "600 K": 0.172}, "notes_on_the_results": {"cautions": ["In this cell, some interpolated modes away from Γ are imaginary, and are left out."]}}, "run_times": ["r²SCAN+rVV10 relaxation, perturbation theory and Allen–Feldman sums in our DFT code (97 atoms): 845 s on 16 vCPUs (AMD EPYC)."]}